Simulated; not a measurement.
{"formula": "CaGa2", "space_group": "P6_3/mmc", "property": "plasma frequency and Fermi velocity", "method": {"name": "r²SCAN", "program": "The DFT code and BoltzTraP2 26.3.1", "known_error": "In our tests on 28 metals, its plasma frequencies missed the measured ones by 13% in the median and were mostly too high, most of all in the magnets Fe and FeSn, at 1.7 and 2.6 times the measured."}, "notes": ["BoltzTraP2 interpolated the bands from 850 irreducible k-points. The sums over the Fermi surface are at 300 K, without spin–orbit coupling. The plasma frequency is Drude's, unscreened. All electrons are taken to have one mean free path λ, which isn't calculated. Correlations that make electrons heavier are left out."], "values": {"plasma_frequency_eV": 1.94, "rms_fermi_velocity_1e5_m_per_s": 5.83, "resistivity_times_mean_free_path_1e-16_ohm_m2": 81.3, "lowest_plasma_frequency_eV": 1.47, "highest_plasma_frequency_eV": 2.13, "resistivity_times_mean_free_path_along_best_axis_1e-16_ohm_m2": 68.3, "resistivity_times_mean_free_path_along_worst_axis_1e-16_ohm_m2": 131}, "structure": {"cell": {"a": 4.443, "c": 7.366}, "sites": [["Ca", "2b", 0, 0, 0.25], ["Ga", "4f", "1/3", "2/3", 0.0432]], "relaxed_in": "r²SCAN", "starting_structure": "a calculated one from the Materials Project"}, "ground_state": {"method": "r²SCAN", "program": "dft", "energy_above_hull_meV_per_atom": 0, "magnetic_order": "none"}, "notes_on_the_results": {"notes": ["The plasma frequency is 2.13 eV in the ab plane and 1.47 along c, with a root mean square of 1.94.", "The resistivity times λ is 68.3 × 10⁻¹⁶ Ω m² in the ab plane and 131 along c, with a harmonic mean of 81.3."]}, "run_times": {"this_property": ["r²SCAN single point with band energies, 2 runs (6 atoms, 486 k-points): 7 s (bands at 64 k-points) and 9 s (bands at 135 k-points) on 4 vCPUs (AMD EPYC).", "r²SCAN single point with band energies, 5 runs (6 atoms, 486 k-points): from 5 s (bands at 320 k-points) to 11 s (bands at 850 k-points) on 16 vCPUs, summing to 39 s.", "BoltzTraP2, band interpolation and Boltzmann transport, 4 runs (6 atoms): from 8 s (4 bands, 64 irreducible k-points) to 16 s (5 bands, 850 irreducible k-points) on 4 vCPUs (AMD EPYC), summing to 48 s.", "Together these used 15 vCPU-minutes."]}}